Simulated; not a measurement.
{"formula": "LaPtTl", "space_group": "P-62m", "property": "plasma frequency and Fermi velocity", "method": {"name": "r²SCAN", "program": "The DFT code and BoltzTraP2 26.3.1", "known_error": "In our tests on 28 metals, its plasma frequencies missed the measured ones by 13% in the median and were mostly too high, most of all in the magnets Fe and FeSn, at 1.7 and 2.6 times the measured."}, "notes": ["BoltzTraP2 interpolated the bands from 228 irreducible k-points. The sums over the Fermi surface are at 300 K, without spin–orbit coupling. The plasma frequency is Drude's, unscreened. All electrons are taken to have one mean free path λ, which isn't calculated. Correlations that make electrons heavier are left out."], "caution": "The crystal's structure or ground state is in some doubt; see the notes after the results.", "values": {"plasma_frequency_eV": 3.12, "rms_fermi_velocity_1e5_m_per_s": 3.61, "resistivity_times_mean_free_path_1e-16_ohm_m2": 20.6, "lowest_plasma_frequency_eV": 2.8, "highest_plasma_frequency_eV": 3.68, "resistivity_times_mean_free_path_along_best_axis_1e-16_ohm_m2": 14.7, "resistivity_times_mean_free_path_along_worst_axis_1e-16_ohm_m2": 25.8}, "structure": {"cell": {"a": 7.938, "c": 4.049}, "sites": [["La", "3f", 0.4084, 0, 0], ["Pt", "1a", 0, 0, 0], ["Pt", "2d", "1/3", "2/3", 0.5], ["Tl", "3g", 0.7444, 0, 0.5]], "relaxed_in": "r²SCAN", "starting_structure": "a calculated one from the Alexandria database"}, "ground_state": {"method": "r²SCAN", "program": "dft", "energy_above_hull_meV_per_atom": 0, "magnetic_order": "none"}, "notes_on_the_results": {"notes": ["The plasma frequency is 2.80 eV in the ab plane and 3.68 along c, with a root mean square of 3.12. On their own k-mesh, these sums have 0.70 states per eV and atom at the Fermi level.", "The resistivity times λ is 25.8 × 10⁻¹⁶ Ω m² in the ab plane and 14.7 along c, with a harmonic mean of 20.6.", "The remaining notes are on the crystal's structure and ground state.", "Learned potentials relaxed some other structures of this formula and put them higher, and DFT didn't calculate them, so one may still be lower."]}, "run_times": {"this_property": ["r²SCAN single point with band energies (9 atoms, 250 k-points, bands at 49 k-points): 42 s on 4 vCPUs (Intel Xeon).", "r²SCAN single point with band energies, 4 runs (9 atoms, 250 k-points): from 10 s (bands at 228 k-points) to 49 s (bands at 320 k-points) on 16 vCPUs, summing to 91 s.", "BoltzTraP2, band interpolation and Boltzmann transport, 3 runs (9 atoms, 6 bands): from 6 s (49 irreducible k-points) to 7 s (108 irreducible k-points) on 4 vCPUs (AMD EPYC), summing to 19 s.", "Together these used 28 vCPU-minutes."]}}